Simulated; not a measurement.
{"formula": "Hf4NiP", "space_group": "P4/mcc", "property": "surface energy and work function", "of": {"face": "(1 0 1)", "termination": "2 Hf, with NiP at 0.36 Å beneath it as cut"}, "method": {"name": "r²SCAN on a slab", "program": "dft", "known_error": "In our r²SCAN tests, work functions were 0.2 eV too low on average and up to 0.7 (37 faces of 16 crystals), and five elements' mean surface energies within 21% of measurement; compounds' are untested."}, "notes": ["The slab has no spin, so any moment that Ni would take up at the face is left out.", "The surface stress is rough: in our test on one face of a metal, it went from 0.8 to 1.9 N/m with the mesh and the thickness.", "The slab is bare and stoichiometric. A learned potential (PET-OMat) chose its cut and starting positions, from which r²SCAN relaxed it. A reconstruction may have been missed, and no other thickness was tried.", "The values leave out spin–orbit coupling."], "structure": {"cell": {"a": 6.378, "c": 5.25}, "sites": [["Hf", "8m", 0.1575, 0.3366, 0], ["Ni", "2a", 0, 0, 0.25], ["P", "2c", 0.5, 0.5, 0.25]], "relaxed_in": "r²SCAN", "starting_structure": "a calculated one from the Materials Project", "slab": {"atoms": 36, "thickness_A": 12.2, "surface_cell": {"a": 6.38, "b": 8.26, "gamma": 90.0}}}, "values": {"surface_energy_J_per_m2": 1.99, "work_function_eV": 3.62, "tensile_surface_stress_averaged_over_directions_N_per_m": 2.4, "outer_atoms_move_out_from_slab_middle_A": {"Hf": -0.15}}, "ground_state": {"method": "r²SCAN", "program": "dft", "energy_above_hull_meV_per_atom": 64, "magnetic_order": "none"}, "notes_on_the_results": {"notes": ["The cut breaks 34.2 Hf–Hf (2.89 to 3.42 Å), 7.6 Hf–Ni (2.71 Å), 7.6 Hf–P (2.75 Å), 1.9 Ni–Ni (2.63 Å) and 1.9 P–P (2.63 Å) bonds per nm², for the two new faces together."]}, "run_times": {"this_property": ["The learned potential PET-OMat, first guess at the structure, which DFT may not use (12 atoms): 13 s on 4 vCPUs (AMD EPYC).", "The learned potential PET-OMat, screening and relaxations of candidate slabs, 4 runs (at most 112 atoms): from 44 s (1 face) to 2.5 min (13 faces) on 16 vCPUs (AMD EPYC), summing to 5.1 min.", "r²SCAN relaxation in a fixed cell, 5 runs (cell with vacuum, 5 steps): from 32 s (24 atoms, 36 k-points) to 2.1 min (48 atoms, 18 k-points) on 16 vCPUs (AMD EPYC), summing to 5.8 min.", "r²SCAN single point, 9 runs: from 22 s (12 atoms, 1,053 k-points) to 2.9 min (48 atoms, 45 k-points, cell with vacuum) on 16 vCPUs, summing to 9.8 min.", "Together these used 5.5 vCPU-hours.", "These runs were for 5 cuts of its faces together."]}}